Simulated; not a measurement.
{"formula": "ScZrIrZn", "space_group": "F-43m", "property": "orbital make-up of the electronic states", "method": {"name": "r²SCAN, with Löwdin's projections of the states", "program": "our DFT code", "known_error": "In our tests on 61 crystals, our DFT code and VASP agreed within 0.05 eV on a centre and 1 point on a share nine times in ten, but another choice of orbitals often changes a share by 10 to 60% of itself, and typically moves a centre by 0.1 eV, or by 0.3 for an early metal's d and 0.7 for a metal's p."}, "notes": ["Our DFT code projects the states on free atoms' orbitals, made orthogonal by Löwdin's method, and our own script averages over energy, so counts and shares are approximate.", "A shell's centre is the mean energy of the middle 80% of its filled states, over all its element's atoms, and its marks are the means around their 10% and 90% points. Its count includes its share of the bonds, so a formally empty shell has one too.", "In our tests against measurement (in arXiv:1505.05245 and arXiv:2007.11150), r²SCAN put the d states of Zn and Cd 1.6 to 3.2 eV too high.", "Energies are from the Fermi level, and states are counted down to −12 eV, or −17 for Sc 3d, Zr 4d and Zn 3d. A shell may have gaps between its marks, so its centre is a mean and needn't be a level. Weight in a distant band can pull a mark far out, and the centre too.", "Densities of states are of both spins, and are converged to about 5%, except beside narrow peaks and in dips. Those at the Fermi level are averaged over about 0.1 eV, so beside a steep edge they take in its tail.", "The rest of the states lies in shells that aren't named, such as most elements' outer s, or in no orbital, as between the atoms. Most metals' empty p shells aren't projected on, so their neighbours' counts and shares take in part of that weight.", "The d shell of Sc is wide enough to take in part of the neighbours' states, so its weight in the filled states and at the Fermi level can be too high.", "These states are calculated without spin–orbit coupling, which would split Ir 5d."], "structure": {"cell": {"a": 6.575}, "sites": [["Sc", "4a", 0, 0, 0], ["Zr", "4b", 0.5, 0.5, 0.5], ["Ir", "4c", 0.25, 0.25, 0.25], ["Zn", "4d", 0.75, 0.75, 0.75]], "relaxed_in": "r²SCAN", "starting_structure": "a calculated one from the Alexandria database"}, "values": {"filled_shells": {"Sc 3d": {"electrons_per_atom": 1.9, "centre_eV": -2.49, "lower_mark_eV": -5.0, "upper_mark_eV": -0.5}, "Zr 4d": {"electrons_per_atom": 3.3, "centre_eV": -2.47, "lower_mark_eV": -5.1, "upper_mark_eV": -0.3}, "Ir 5d": {"electrons_per_atom": 8.0, "centre_eV": -3.18, "lower_mark_eV": -4.1, "upper_mark_eV": -2.0}, "Zn 3d": {"electrons_per_atom": 9.9, "centre_eV": -7.6, "lower_mark_eV": -7.7, "upper_mark_eV": -7.5}}, "states_at_the_fermi_level_per_eV_per_atom": 0.4, "mean_states_per_eV_per_atom_in_ranges_from_the_fermi_level": {"−1.5 to 0 eV": 0.57, "−0.3 to 0 eV": 0.55, "0 to 0.3 eV": 0.31, "0 to 1.5 eV": 1.05}, "shares_at_the_fermi_level_percent": {"Zr 4d": 45, "Sc 3d": 22, "Ir 5d": 11, "Zn 3d": 1, "the rest": 22}, "states_at_the_fermi_level_per_eV_per_atom_of_its_element": {"Sc 3d": 0.34, "Zr 4d": 0.71, "Ir 5d": 0.17, "Zn 3d": 0.01}}, "ground_state": {"method": "r²SCAN", "program": "our DFT code", "energy_above_hull_meV_per_atom": 36, "magnetic_order": "none"}, "notes_on_the_results": {"notes": ["Within 1.5 eV of the Fermi level the density of states, per eV and atom and averaged over about 0.1 eV, is highest (2.09) at +1.30 eV. Within 1.5 eV of the Fermi level it is lowest (0.29) at +0.10 eV."]}, "run_times": {"this_property": ["Our DFT code, r²SCAN single point with density of states (4 atoms, 9×9×9 k-mesh, 17×17×17 k-mesh for the density of states): 13 s on 4 vCPUs (AMD EPYC)."]}}